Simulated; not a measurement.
{"fragment": "H", "formula": "H", "covered_by": "B*, 37 in the cell, or 23.5 a nm²", "face": "Rh(111)", "about": "Part of a network of reactions for the thermal atomic layer deposition of Rh on itself. The slab was cut from the crystal at rev-vdW-DF2's lattice (a = 3.811 Å), and is 6.6 Å thick, with its lowest 50% of atoms held. In rev-vdW-DF2's tests of this slab with Cl, CO and an adatom, a finer k-mesh than the energies' moved an energy of adsorption by up to 0.01 eV (0.6%), a wider cell (where the site was the same) by 0.04 eV (2.1%), and more held layers by 0.06 eV (3.0%), where the percentages are of those energies' mean size. The clean slab has no moment in rev-vdW-DF2, but r²SCAN+rVV10 has a magnetic state that is 3 meV an atom lower, which isn't used.", "method": "Plane-wave PAW DFT in our DFT code. rev-vdW-DF2 made the structures and vibrations, from starts that learned potentials proposed, and r²SCAN+rVV10, optB88-vdW and RPBE are single points on those structures. optB88-vdW is close kin to rev-vdW-DF2, so their agreement shows little. RPBE has no dispersion, so it binds large fragments too weakly, to the slab and to each other. A star marks what is adsorbed. Energies are electronic, with no zero-point energy unless they say so. PET-MAD ran with D3 dispersion. The slab is Rh100, with its lowest 50 atoms held, in a cell of 1.57 nm² by 22.5 Å, with a dipole correction. Its k-mesh is 2×2 shifted for structures and 3×3 for energies, which are extrapolated from a Gaussian smearing of 0.2 eV. Each energy had a search for lower electronic states. rev-vdW-DF2's also tested for a magnet, and the other methods have spin only where it found one. In a bond or a structure the slab's atoms are marked (s) and the layer's (l), and z is from the slab's highest atom under the layer alone. Atoms count as bonded within 1.22 times the sum of their covalent radii plus 0.1 Å, and hollows of different stacking aren't told apart. Wavenumbers are with the slab held still, so by the reduced mass the stretch of a bond to one of its atoms is too low, by up to about half where that atom is much the lighter. The layer is held still too, so the stretch of a heavy atom's bond to one of its light atoms can be several times too low. The layer serves as the surface. Its atoms stay near their places in the lowest arrangement found in which all touch the slab, and none of the slab's moves by over about 1.8 Å. Each energy is taken against that layer alone. Whatever the equation names is added to the whole layer. Whether such a layer would form, or last at a process's temperature, isn't tested here.", "the_layer_alone_in_rev-vdW-DF2": {"copies_by_their_bonds": {"B to 3 Rh": 19, "B to 2 Rh": 11, "B to 1 Rh": 7}, "contacts_of_bonding_length_between_copies": {"B–B": 61}}, "known_errors": ["Against 9 binding energies of H, O and small molecules on Ru, Rh and Ir, derived from measurements, the mean absolute error was 0.33 eV (29% of the mean size) in rev-vdW-DF2, 0.49 (43%) in r²SCAN+rVV10, 0.33 (29%) in optB88-vdW and 0.29 (25%) in RPBE. In rev-vdW-DF2, all of them were too strong. RPBE's error is mostly that of NH₃ and two alkanes, which it binds too weakly or not at all. In rev-vdW-DF2, 7 differences between them of over 0.2 eV (0.61 on average) were 25% off, and 100% had the right sign. So rev-vdW-DF2 missed our pass mark (0.2 eV and 25%, with differences under 50% off and 85% right in sign). Trends between faces are barely tested. No measured case had a halogen, a precursor or a large ligand, or was on Mo or a compound.", "That check is of clean faces. Among spectators only two values were checked, water's binding among O on Ru and CO's barrier to burning among O on Rh (with 0.44 of a layer, against the measured 0.5), and the mean absolute error was 0.18 eV (20% of the mean size) in rev-vdW-DF2, 0.33 (37%) in r²SCAN+rVV10, 0.18 (21%) in optB88-vdW and 0.27 (30%) in RPBE. These are too few for a pass.", "A lower arrangement may exist. A fragment that is no step's reactant has seldom had such a start.", "Of 161 random states and tops on covered faces, a search twice as long from another seed found one lower by over 0.1 eV for 29 (18%), by 1.12 eV at most, and only a higher one for 25. It found one for 1 of the 2 that had none.", "In 14 random cases with no spin in the narrower cells, VASP's r²SCAN+rVV10 gave the saddles' heights over their two ends within 0.008 eV of this program's on average (1.0% of their mean size), and 0.04 eV at worst."], "search": "The learned potential PET-MAD relaxed 32 starts. Another learned potential relaxed the lowest again, with more starts. DFT relaxed 3 of the proposed structures.", "reaction": "0.5 H2(g) → H*", "its_energy_eV": {"covered": {"rev-vdW-DF2": -0.67, "r²SCAN+rVV10": -0.69, "optB88-vdW": -0.64, "RPBE": -0.72, "range": "0.08 eV, 12% of their mean size (0.05 eV without RPBE)", "signs": "agree"}, "clean": {"rev-vdW-DF2": -0.52, "r²SCAN+rVV10": -0.64, "optB88-vdW": -0.46, "RPBE": -0.37}}, "rise_from_the_clean_face_eV": {"rev-vdW-DF2": -0.15, "r²SCAN+rVV10": -0.06, "optB88-vdW": -0.18, "RPBE": -0.34, "range": "0.28 eV, 153% of their mean size (0.12 eV without RPBE)", "signs": "agree"}, "in_rev-vdW-DF2": {"bonded": "H to 1 B", "bonded_on_the_clean_face": "H to 3 Rh", "bonds_to_the_slab_Å": {"H1–B(l)": [1.2]}, "bader_charge_e": -0.51, "work_function_eV": {"the_layer_alone": 5.3, "with_it": 5.32}, "wavenumbers_cm-1": "644 696 2442", "structure_Å": "H1 0.00 0.00 2.98; B(l) -0.01 -0.74 2.04"}, "notes": ["Some of the clean face's values are from a cell of another width."], "run_times": ["a search for a fragment's layers with the learned potential PET-MAD (137 atoms): 9,647 s on 16 vCPUs (Intel Xeon).", "anneals by molecular dynamics, and relaxations with a learned potential, and not DFT (137 atoms): 132 s on one shared H100.", "relaxations with a learned potential, and not DFT, 2 runs (137 to 138 atoms): 2 to 5 s each on one shared H100.", "rev-vdW-DF2 relaxation of a slab in our DFT code, 8 runs (137 to 138 atoms): 223 to 739 s each on 16 vCPUs (AMD EPYC, Intel Xeon).", "rev-vdW-DF2 single point on a slab in our DFT code, with a search for lower electronic states, 2 runs (137 atoms): 95 to 3,332 s each on 16 vCPUs (AMD EPYC, Intel Xeon).", "a search for a fragment's poses with the learned potential PET-MAD (138 atoms): 218 s on 16 vCPUs (AMD EPYC).", "r²SCAN+rVV10 single point on a slab in our DFT code, with a search for lower electronic states, 2 runs (137 to 138 atoms): 329 to 372 s each on 16 vCPUs (AMD EPYC).", "optB88-vdW single point on a slab in our DFT code, with a search for lower electronic states, 2 runs (137 to 138 atoms): 110 to 226 s each on 16 vCPUs (AMD EPYC, Intel Xeon).", "RPBE single point on a slab in our DFT code, with a search for lower electronic states, 2 runs (137 to 138 atoms): 80 to 317 s each on 16 vCPUs (AMD EPYC, Intel Xeon).", "a run of our DFT code that needed more memory (138 atoms): 1,023 s on 16 vCPUs (AMD EPYC).", "rev-vdW-DF2 single point on a slab in our DFT code, with a search for lower electronic states (138 atoms): 373 s on 32 vCPUs (AMD EPYC).", "rev-vdW-DF2 force constants of an adsorbate by finite differences in our DFT code (138 atoms): 192 s on 16 vCPUs (AMD EPYC)."]}